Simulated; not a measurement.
{"formula": "Ca5SnSe6", "space_group": "C2/m", "property": "electric field gradients and quadrupole couplings", "method": {"name": "r²SCAN+rVV10", "program": "dft", "known_error": "In our tests on 74 crystals, 83 quadrupole couplings of various elements lay typically 10% from the measured ones, and within 25% four times in five, though small ones can be far off."}, "notes": ["The gradients are for atoms at rest. Vzz is the tensor's principal value of largest size. A coupling is the size of eQVzz/h, for the isotope's tabulated quadrupole moment Q (Stone, IAEA, INDC(NDS)-0833, 2021). A site's number counts its element's sites in the structure's order.", "Spin–orbit coupling is left out, which can move the gradients at and beside Sn. In our tests it moved some heavy elements' by next to nothing, and Bi's in Bi₂Se₃ by over half.", "The remaining notes are on the crystal's structure and ground state.", "The gap in r²SCAN+rVV10 is typically 20 to 30% too narrow, by our tests."], "caution": "Some of these results are doubtful; see the notes after them.", "values": {"sites": {"Ca1": {"Vzz_1e21_V_per_m2": -0.27, "asymmetry": 0.93, "Vzz_axis": "towards a neighbouring Se", "isotope": "43Ca", "quadrupole_coupling_size_MHz": 0.267, "highest_NQR_line_MHz": 0.052}, "Ca2": {"Vzz_1e21_V_per_m2": 0.171, "asymmetry": 0.33, "Vzz_axis": "at 77° to its shortest bond (to Se)", "isotope": "43Ca", "quadrupole_coupling_size_MHz": 0.169, "highest_NQR_line_MHz": 0.036}, "Ca3": {"Vzz_1e21_V_per_m2": -0.108, "asymmetry": 0.21, "Vzz_axis": "at 49° to its shortest bond (to Se)", "isotope": "43Ca", "quadrupole_coupling_size_MHz": 0.107, "highest_NQR_line_MHz": 0.023}, "Sn": {"Vzz_1e21_V_per_m2": 0.34, "asymmetry": 0.13}, "Se1": {"Vzz_1e21_V_per_m2": 6.53, "asymmetry": 0.1}, "Se2": {"Vzz_1e21_V_per_m2": 6.73, "asymmetry": 0.05}}}, "structure": {"cell": {"a": 7.272, "b": 12.596, "c": 7.268, "beta": 109.49}, "sites": [["Ca", "2a", 0, 0, 0], ["Ca", "4g", 0, 0.3353, 0], ["Ca", "4h", 0, 0.1672, 0.5], ["Sn", "2d", 0, 0.5, 0.5], ["Se", "4i", 0.2464, 0, 0.7521], ["Se", "8j", 0.2471, 0.1687, 0.2476]], "relaxed_in": "r²SCAN+rVV10", "starting_structure": "a calculated one from the Alexandria database"}, "ground_state": {"method": "r²SCAN+rVV10", "program": "dft", "energy_above_hull_meV_per_atom": 26, "magnetic_order": "none"}, "notes_on_the_results": {"notes": ["Where the asymmetry is near 1, Vzz's sign and axis say little."]}, "run_times": {"this_property": ["r²SCAN+rVV10 single point with electric field gradients (12 atoms, 5×5×5 k-mesh): 9 s on 16 vCPUs (AMD EPYC)."]}}